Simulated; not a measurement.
{"formula": "ScCuGe", "space_group": "P-62m", "property": "vacancy", "of": {"defect": "Sc vacancy", "charge": 0}, "method": {"name": "r²SCAN supercell, relaxed in a fixed cell", "program": "dft", "known_error": "In 25 pure metals the vacancy's energy was 0.3 eV from the measured one on average and up to 1.1 eV off; no alloy or metallic compound was checked, and of magnetic compounds only two oxides, whose O vacancies were 0.3 and 0.9 eV too high."}, "notes": ["It is in a supercell of 54 atoms that repeats every 10.2 Å.", "In the compound the chemical potential of Sc is at most its element's, and wherever it is lower, the vacancy costs less by as much."], "values": {"formation_energy_with_its_atom_put_in_its_element_eV": 3.36, "the_same_with_no_atom_moved_eV": 3.55, "element_as": "hcp Sc (space group P6_3/mmc, ferromagnetic in r²SCAN, unlike the real metal; the moments lower that metal by about 40 meV per Sc atom)", "change_of_net_moment_muB": 0.0}, "structure": {"cell": {"a": 6.498, "c": 3.962}, "sites": [["Sc", "3f", 0.4279, 0, 0], ["Cu", "3g", 0.7573, 0, 0.5], ["Ge", "1a", 0, 0, 0], ["Ge", "2d", "1/3", "2/3", 0.5]], "relaxed_in": "r²SCAN", "starting_structure": "a calculated one from the Materials Project"}, "ground_state": {"method": "r²SCAN", "program": "dft", "energy_above_hull_meV_per_atom": 0, "magnetic_order": "none"}, "notes_on_the_results": {"notes": ["Relaxing moves the nearest atoms: 5 Ge by 0.05 to 0.18 Å inwards; 6 Cu by 0.02 Å outwards on average.", "A learned potential (PET-OMat) gave DFT its first guess, and found no other low minimum by pushing the atoms around this vacancy."]}, "run_times": {"this_property": ["The learned potential PET-OMat, relaxations of a supercell with a vacancy (53 atoms, 1 defect position): 26 s on 16 vCPUs (AMD EPYC).", "r²SCAN relaxation in a fixed cell, 2 runs (3×3×3 k-mesh, 4 steps): 33 s (53 atoms) and 44 s (54 atoms) on 16 vCPUs (AMD EPYC).", "r²SCAN single point, 5 runs: from 36 s (53 atoms, 3×3×3 k-mesh) to 4.9 min (53 atoms, 175 k-points) on 16 vCPUs, summing to 8.1 min.", "r²SCAN single point (9 atoms, 162 k-points): 9 s on 4 vCPUs (Intel Xeon).", "Together these used 2.6 vCPU-hours.", "Its runs, timed or not, include those on the perfect crystal, but not any shared ones behind its element's energy."]}}